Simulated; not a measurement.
{"material": "amorphous SiO₂/largely crystalline HfO₂ with an oxide layer of 75% La and 25% B", "family": "dipole layers between amorphous silica and largely crystalline hafnia", "design": {"dopant": "B", "codopant": "La", "share": 75}, "added_cations_1e14_per_cm2": {"B": 1.81, "La": 5.44}, "method": "Learned potentials made this structure. NEP89 quenched the two films, and PET-MAD relaxed them, and then, with every mass set to 25 u, melted the middle of the stack at 5000 K, held it at 3200 K for 4.5 ps, cooled it to 1400 K in 9 ps and then to 100 K, and relaxed it. r²SCAN at 500 eV (PAW, Γ point, dipole correction) then relaxed it for up to 12 steps, towards 0.12 eV/Å. Atoms tagged 0 stayed where the potentials put them, and those tagged 2 moved as one body. The undoped stacks' and crystalline oxides' values were calculated beforehand in the DFT code, with the same PAW files. A threshold shift is the vacuum step of a blank, which is the same stack with a layer of HfO₂, less this stack's.", "check_against_measurements": "This method missed its check: for six elements, differences between mean shifts were 0.32 V off, where 0.25 was allowed and predicting no change gives 0.44. That supports a large change's direction, and not its size. The other quantities are unchecked.", "limits": "There is no silicon channel, gate metal or fixed charge, and the layer was put at the interface by hand. The potentials have no explicit long-range electrostatics. PET-MAD's energies favour large dipoles more than r²SCAN's do, so it probably exaggerates differences between layers. The slab's free faces can set its gap. The melt's height is fixed by an assumed volume for each oxide, which the added thickness mostly repeats.", "note": "This is one small glass. Its step scatters from glass to glass by 0.6 to 1.2 V, depending on the layer, so only the mean of many is a prediction. A state's shares are as the DFT code divides it among the atoms, and another division would give other shares.", "zero_of_the_shifts": "The blank only adds HfO₂ to HfO₂, which should shift nothing, yet its vacuum step lies 0.26 ± 0.05 V from that of the stack with no layer, for an unknown cause. So the zero of these shifts is unsure by about that much, and those from the blank were mostly more negative than the measured ones.", "threshold_shift_of_all_cells_V": {"mean": -0.609, "standard_error": 0.068, "cells": 127, "mean_from_the_stack_with_no_layer": -0.345}, "r2SCAN": {"vacuum_step_hafnia_less_silica_eV": -0.485, "slab_gap_eV": 4.267, "highest_filled_state_shares": {"O": 0.95, "Si": 0.0, "Hf": 0.05, "La": 0.0, "B": 0.0}, "lowest_empty_state_shares": {"O": 0.55, "Si": 0.07, "Hf": 0.06, "La": 0.31, "B": 0.0}, "threshold_shift_V": -1.211, "largest_force_left_eV_per_angstrom": 0.09, "dopants": {"B": {"effective_coordination_number": 3.0, "oxygen_bond_angstrom": 1.38, "share_of_its_oxygens_on_Si": 0.0, "share_of_its_oxygens_on_Hf": 0.67}, "La": {"effective_coordination_number": 5.37, "oxygen_bond_angstrom": 2.425, "share_of_its_oxygens_on_Si": 0.27, "share_of_its_oxygens_on_Hf": 0.73}}, "Si_O_Si_bridges": 45, "oxygens_on_one_Si": 6, "O_O_bonds": 0}, "structure_from_the_learned_potentials": {"cell_angstrom": [10.5, 10.5, 29.0], "elements": "O O O O O Si Si O O O O O O O Si O O Si O O O Si Si Si Si O O Si O O O Si O Si O O O O O O O Si O O O Si O Si O O Si Si O O Si O Si O O Si Si O O O Si O Si O O Si O Si O O O O Hf Hf O Hf Hf O O O O O O O O Hf O O Hf Hf O Hf O Hf Hf O O O Hf O Hf Hf O Hf O Hf O O O O Hf O Hf Hf O Hf O Hf O Hf O O O O O O O O O O O O O O O Hf Hf Hf O O La B O O O O O O O La O B O O La La O O La La", "tags": "00010000110000011110000101110100111110010010011010111110110100111001111021121221221111122221212221111121122211212212122211121112221211222121211211111111111111111111", "positions_angstrom": [[8.595, 2.858, 5.069], [7.49, 2.323, 7.379], [4.572, 2.184, 7.663], [1.102, 5.68, 12.613], [8.938, 7.068, 8.32], [7.246, 3.088, 5.97], [4.482, 1.883, 6.074], [7.182, 4.684, 6.252], [7.732, 2.725, 11.594], [4.711, 0.056, 9.31], [0.291, 10.341, 7.733], [3.583, 8.041, 5.617], [9.866, 8.601, 6.027], [5.073, 6.066, 6.181], [10.054, 2.414, 5.671], [9.336, 4.498, 12.183], [1.414, 3.284, 11.223], [4.644, 1.654, 9.177], [3.329, 2.024, 10.009], [5.875, 2.416, 5.39], [7.478, 7.368, 6.219], [3.532, 6.531, 6.221], [8.811, 2.454, 8.301], [4.136, 8.086, 11.676], [6.568, 6.095, 6.756], [8.899, 3.632, 9.409], [2.1, 9.835, 10.021], [4.208, 2.302, 13.241], [2.935, 6.519, 7.742], [3.351, 4.57, 9.737], [10.207, 0.818, 5.333], [3.209, 9.513, 6.205], [3.848, 3.492, 12.188], [0.845, 9.423, 10.925], [0.908, 10.425, 12.196], [2.94, 1.276, 13.108], [8.943, 1.121, 9.196], [2.65, 5.409, 5.407], [6.499, 6.269, 8.377], [5.936, 2.145, 10.01], [4.184, 0.282, 5.829], [2.167, 3.931, 5.948], [1.403, 6.049, 9.811], [8.343, 9.506, 7.846], [10.048, 2.59, 7.281], [7.694, 6.728, 9.404], [4.406, 2.569, 14.809], [9.527, 10.202, 8.743], [7.791, 5.548, 10.526], [0.786, 3.398, 5.245], [2.93, 3.382, 10.795], [2.27, 10.304, 13.114], [9.971, 9.477, 10.104], [4.135, 8.233, 10.065], [1.727, 6.472, 11.388], [2.064, 4.099, 7.583], [3.508, 9.498, 9.315], [3.364, 9.272, 12.483], [1.741, 9.798, 5.609], [8.45, 4.072, 10.92], [8.673, 8.107, 7.051], [3.147, 9.31, 7.807], [0.898, 7.91, 11.519], [5.655, 8.211, 12.177], [7.064, 8.902, 11.676], [3.262, 2.797, 5.544], [2.335, 5.307, 8.653], [7.47, 8.064, 10.322], [6.982, 0.006, 11.304], [6.599, 1.585, 11.38], [8.04, 8.741, 12.946], [0.245, 10.005, 6.143], [3.94, 2.733, 23.864], [4.932, 4.329, 18.244], [9.842, 8.646, 15.192], [1.499, 2.732, 23.925], [8.727, 0.741, 19.455], [2.648, 4.482, 23.499], [9.148, 7.981, 21.911], [0.988, 9.608, 18.746], [0.06, 6.231, 22.401], [9.189, 9.736, 23.861], [4.971, 6.298, 20.285], [1.884, 4.419, 15.194], [1.66, 1.324, 18.876], [5.068, 9.805, 20.062], [0.75, 1.816, 15.264], [9.188, 2.736, 23.863], [6.747, 2.734, 23.918], [2.647, 0.981, 23.498], [6.428, 0.984, 22.1], [7.902, 6.038, 19.334], [7.894, 4.483, 23.492], [3.701, 4.604, 19.785], [1.498, 9.73, 23.924], [0.061, 2.733, 22.395], [9.151, 0.99, 21.907], [0.027, 0.044, 15.774], [3.677, 0.952, 19.828], [7.717, 9.441, 19.592], [2.22, 4.42, 18.243], [7.08, 0.88, 18.073], [2.647, 7.98, 23.501], [9.848, 0.314, 17.841], [1.109, 6.129, 18.499], [5.31, 6.234, 22.391], [6.424, 4.484, 22.101], [7.895, 7.982, 23.493], [4.682, 8.255, 17.904], [6.113, 2.764, 18.511], [3.9, 0.984, 21.913], [10.158, 9.827, 20.288], [6.748, 6.234, 23.916], [3.941, 9.736, 23.87], [8.86, 7.766, 19.8], [3.899, 7.988, 21.914], [3.777, 7.938, 19.76], [7.897, 0.984, 23.49], [1.176, 0.982, 22.109], [0.063, 9.731, 22.394], [9.968, 4.842, 18.04], [9.097, 4.465, 19.783], [1.401, 6.441, 16.361], [5.31, 2.733, 22.392], [1.82, 9.738, 14.527], [2.55, 9.712, 20.033], [2.218, 7.925, 18.283], [1.174, 4.484, 22.113], [1.5, 6.231, 23.931], [3.943, 6.234, 23.867], [5.086, 2.645, 20.3], [6.748, 9.734, 23.919], [10.178, 5.315, 15.087], [1.71, 10.052, 16.924], [9.145, 4.489, 21.908], [3.896, 4.487, 21.911], [9.189, 6.233, 23.872], [0.078, 2.706, 20.133], [1.176, 7.978, 22.112], [6.292, 9.444, 18.001], [5.309, 9.734, 22.395], [7.851, 8.807, 15.208], [7.948, 2.775, 19.587], [6.426, 7.984, 22.102], [0.632, 3.409, 13.332], [0.986, 5.387, 15.555], [4.467, 1.479, 18.0], [2.496, 6.247, 20.006], [10.335, 6.145, 20.302], [5.654, 1.652, 12.744], [7.083, 3.439, 16.784], [7.74, 6.807, 14.797], [8.548, 0.367, 15.172], [6.681, 1.594, 15.462], [2.52, 2.812, 20.343], [1.369, 2.343, 19.766], [3.287, 6.728, 11.863], [7.616, 8.149, 17.193], [2.6, 2.7, 16.631], [2.947, 8.307, 16.152], [10.234, 7.905, 18.417], [6.093, 9.85, 15.92], [9.541, 6.758, 13.272], [8.091, 5.65, 16.717]]}, "structure_after_r2SCAN": {"cell_angstrom": [10.5, 10.5, 29.0], "elements": "O O O O O Si Si O O O O O O O Si O O Si O O O Si Si Si Si O O Si O O O Si O Si O O O O O O O Si O O O Si O Si O O Si Si O O Si O Si O O Si Si O O O Si O Si O O Si O Si O O O O Hf Hf O Hf Hf O O O O O O O O Hf O O Hf Hf O Hf O Hf Hf O O O Hf O Hf Hf O Hf O Hf O O O O Hf O Hf Hf O Hf O Hf O Hf O O O O O O O O O O O O O O O Hf Hf Hf O O La B O O O O O O O La O B O O La La O O La La", "tags": "00010000110000011110000101110100111110010010011010111110110100111001111021121221221111122221212221111121122211212212122211121112221211222121211211111111111111111111", "positions_angstrom": [[8.595, 2.858, 5.069], [7.49, 2.323, 7.379], [4.572, 2.184, 7.663], [1.184, 5.658, 12.57], [8.938, 7.068, 8.32], [7.246, 3.088, 5.97], [4.482, 1.883, 6.074], [7.182, 4.684, 6.252], [7.76, 2.719, 11.562], [4.747, 0.045, 9.299], [0.291, 10.341, 7.733], [3.583, 8.041, 5.617], [9.866, 8.601, 6.027], [5.073, 6.066, 6.181], [10.054, 2.414, 5.671], [9.371, 4.482, 12.14], [1.431, 3.282, 11.102], [4.688, 1.641, 9.164], [3.395, 2.017, 10.016], [5.875, 2.416, 5.39], [7.478, 7.368, 6.219], [3.532, 6.531, 6.221], [8.811, 2.454, 8.301], [4.205, 8.11, 11.597], [6.568, 6.095, 6.756], [8.897, 3.651, 9.379], [2.116, 9.817, 9.966], [4.261, 2.308, 13.158], [2.935, 6.519, 7.742], [3.389, 4.583, 9.704], [10.207, 0.818, 5.333], [3.209, 9.513, 6.205], [3.865, 3.518, 12.146], [0.871, 9.428, 10.887], [0.955, 10.469, 12.124], [2.975, 1.297, 13.079], [8.954, 1.125, 9.198], [2.65, 5.409, 5.407], [6.499, 6.269, 8.377], [6.016, 2.144, 9.921], [4.184, 0.282, 5.829], [2.167, 3.931, 5.948], [1.426, 6.067, 9.8], [8.343, 9.506, 7.846], [10.048, 2.59, 7.281], [7.697, 6.721, 9.394], [4.538, 2.559, 14.71], [9.527, 10.202, 8.743], [7.802, 5.551, 10.52], [0.786, 3.398, 5.245], [2.961, 3.39, 10.749], [2.344, 10.311, 13.001], [9.979, 9.462, 10.092], [4.194, 8.2, 9.984], [1.786, 6.487, 11.37], [2.064, 4.099, 7.583], [3.541, 9.489, 9.301], [3.464, 9.384, 12.272], [1.741, 9.798, 5.609], [8.468, 4.075, 10.898], [8.673, 8.107, 7.051], [3.147, 9.31, 7.807], [0.955, 7.925, 11.498], [5.705, 8.226, 12.148], [7.115, 8.904, 11.63], [3.262, 2.797, 5.544], [2.335, 5.307, 8.653], [7.474, 8.068, 10.271], [7.056, 0.0, 11.235], [6.651, 1.568, 11.296], [8.116, 8.717, 12.86], [0.245, 10.005, 6.143], [4.128, 2.614, 23.616], [5.1, 4.19, 17.995], [9.952, 8.505, 15.029], [1.686, 2.614, 23.677], [8.925, 0.639, 19.243], [2.836, 4.363, 23.251], [9.336, 7.863, 21.662], [1.175, 9.483, 18.512], [0.247, 6.112, 22.152], [9.376, 9.618, 23.612], [5.148, 6.175, 20.026], [1.938, 4.249, 15.022], [1.85, 1.215, 18.642], [5.262, 9.698, 19.815], [0.854, 1.662, 15.048], [9.376, 2.617, 23.615], [6.934, 2.615, 23.67], [2.834, 0.863, 23.25], [6.615, 0.865, 21.851], [8.075, 5.919, 19.111], [8.082, 4.364, 23.244], [3.882, 4.48, 19.542], [1.686, 9.611, 23.675], [0.249, 2.615, 22.146], [9.338, 0.871, 21.659], [0.163, -0.101, 15.586], [3.845, 0.836, 19.596], [7.896, 9.366, 19.414], [2.375, 4.273, 18.034], [7.287, 0.788, 17.853], [2.835, 7.862, 23.252], [10.032, 0.18, 17.625], [1.266, 6.003, 18.271], [5.497, 6.115, 22.142], [6.611, 4.365, 21.853], [8.082, 7.864, 23.244], [4.836, 8.144, 17.688], [6.298, 2.641, 18.301], [4.088, 0.865, 21.665], [10.345, 9.703, 20.049], [6.935, 6.116, 23.668], [4.128, 9.617, 23.622], [9.026, 7.673, 19.544], [4.086, 7.869, 21.665], [3.934, 7.794, 19.526], [8.085, 0.865, 23.242], [1.364, 0.864, 21.861], [0.25, 9.612, 22.146], [10.131, 4.718, 17.809], [9.267, 4.357, 19.555], [1.555, 6.307, 16.146], [5.498, 2.615, 22.143], [1.928, 9.579, 14.336], [2.739, 9.593, 19.793], [2.377, 7.795, 18.067], [1.362, 4.366, 21.865], [1.688, 6.112, 23.683], [4.131, 6.115, 23.619], [5.267, 2.527, 20.06], [6.936, 9.616, 23.67], [10.265, 5.207, 14.943], [1.904, 9.968, 16.71], [9.333, 4.371, 21.66], [4.084, 4.369, 21.662], [9.376, 6.114, 23.624], [0.262, 2.584, 19.888], [1.363, 7.859, 21.863], [6.415, 9.394, 17.878], [5.497, 9.616, 22.147], [7.95, 8.722, 15.12], [8.122, 2.673, 19.373], [6.613, 7.866, 21.853], [0.659, 3.308, 13.23], [1.086, 5.259, 15.379], [4.676, 1.32, 17.775], [2.668, 6.116, 19.769], [10.51, 6.035, 20.054], [5.651, 1.612, 12.604], [7.268, 3.32, 16.566], [7.786, 6.742, 14.669], [8.686, 0.257, 15.012], [6.801, 1.482, 15.276], [2.701, 2.695, 20.118], [1.554, 2.235, 19.529], [3.342, 6.77, 11.839], [7.755, 8.076, 17.092], [2.73, 2.548, 16.452], [3.141, 8.179, 15.96], [10.403, 7.79, 18.169], [6.206, 9.757, 15.77], [9.616, 6.73, 13.186], [8.199, 5.527, 16.553]]}, "run_times": ["melt and quench of 2 cells with the learned potential PET-MAD, 64 runs (164 atoms): 2,073 to 5,187 s each on 4 vCPUs (AMD EPYC, Intel Xeon).", "r²SCAN relaxation, 127 runs (164 atoms): 141 to 1,256 s each on 16 vCPUs (AMD EPYC, Intel Xeon).", "HSE06 single point, 4 runs (164 atoms): 614 to 1,033 s each on 16 vCPUs (Intel Xeon)."]}